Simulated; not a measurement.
{"formula": "Cs3As5O9", "space_group": "P31m", "property": "electronic permittivity and Born charges", "method": {"name": "HSE06 perturbation theory, with the ions held, on the structure from r²SCAN", "program": "dft", "known_error": "In our tests of HSE06 on 19 crystals without moments, the electronic permittivity was typically 2% from the measured one, and at worst 35% too low."}, "notes": ["The indices and the reflectance, at normal incidence, hold well below the gap and above the vibrations, and the polarisability is by Clausius and Mossotti's relation. A single permittivity is a mean over directions, and the single index and the reflectance follow from the mean electronic permittivity. The principal indices are listed lowest first, and the birefringence is their spread.", "Tensors have x along a and y in the plane of a and b, and a Born tensor is that of the atom at its site's listed position, with a row for each direction of the field. An element's sites are numbered in the structure's order.", "The remaining notes are on the crystal's structure and ground state.", "The gap in r²SCAN is typically 20 to 30% too narrow, by our tests."], "caution": "Some of these results are doubtful; see the notes after them.", "values": {"electronic_permittivity": 2.82, "refractive_index": 1.68, "principal_refractive_indices": [1.607, 1.714, 1.714], "birefringence": 0.107, "reflectance_below_the_gap": 0.064, "electronic_polarisability_Å3_per_formula_unit": 34.7, "electronic_permittivity_tensor": [[2.94, 0, 0], [0, 2.94, 0], [0, 0, 2.58]], "born_charges_e": [{"site": "Cs", "mean": 1.33, "tensor": [[1.14, 0, 0], [0, 1.36, 0], [0.01, 0, 1.5]]}, {"site": "As1", "mean": 2.44, "tensor": [[2.99, -0.36, 0], [0.36, 2.99, 0], [0, 0, 1.33]]}, {"site": "As2", "mean": 2.34, "tensor": [[2.02, 0, -0.52], [0, 3.08, 0], [-0.2, 0, 1.91]]}, {"site": "O1", "mean": -1.45, "tensor": [[-1.09, 0, 0.06], [0, -1.29, 0], [-0.48, 0, -1.97]]}, {"site": "O2", "mean": -1.92, "tensor": [[-3.73, 0.62, 0.44], [-0.02, -0.88, -0.24], [-0.19, -0.05, -1.16]]}]}, "structure": {"cell": {"a": 8.586, "c": 6.039}, "sites": [["Cs", "3c", 0.3703, 0, 0], ["As", "2b", "1/3", "2/3", 0.473], ["As", "3c", 0.7385, 0, 0.5046], ["O", "3c", 0.6822, 0, 0.2386], ["O", "6d", 0.1839, 0.7123, 0.629]], "relaxed_in": "r²SCAN", "starting_structure": "a measured one from the Crystallography Open Database"}, "ground_state": {"method": "r²SCAN", "program": "dft", "energy_above_hull_meV_per_atom": 0, "magnetic_order": "none"}, "notes_on_the_results": {"notes": ["The structure's stability wasn't tested in HSE06. In r²SCAN a vibration at Γ is imaginary, at 34i cm⁻¹."]}, "run_times": {"this_property": ["HSE06 single point (17 atoms, 12 k-points): 18 s on 16 vCPUs (AMD EPYC).", "HSE06 DFPT permittivity and Born charges with their ground state (17 atoms, 12 k-points, further k-points of its own for the field's response): 63 s on 16 vCPUs (AMD EPYC).", "Together these used 22 vCPU-minutes."]}}